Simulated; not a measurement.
{"formula": "Tl4Y3PuSe8", "space_group": "R-3m", "property": "relaxed structure and formation energy", "method": {"name": "r²SCAN+rVV10", "program": "dft", "known_error": "On compounds of Pa to Cm in our tests, with or without rVV10, it missed over 50 measured formation enthalpies by 0.07 to 0.08 eV per atom and 147 volumes by 2.2% on average."}, "notes": ["A learned potential took the relaxation's first steps, and DFT finished it. No distortion of lower symmetry was looked for, except any that an order of spins or orbitals brings, so the crystal may be unstable against one.", "The values with spin–orbit coupling rest on a further run, with no atom moved and the spins started along c. All the others leave it out. With Pa to Cm we haven't tested the coupling's effect on the formation energy against measurement, and it can differ much between functionals and between programs.", "The hull is built from a list of measured and predicted phases of these elements, in the same method. Most of those were relaxed by a learned potential and then loosely by DFT, which in a few left the potential's cell as it was.", "In our tests the cohesive energies of 22 transition metals missed by 0.4 eV per atom on average, and a compound carries its elements' errors in proportion.", "In our tests the cohesive energies of Th to Cm missed by up to 1 eV per atom.", "Without spin–orbit coupling, which lowers free atoms of Tl, Pb, Bi and Po, the cohesive energy is too high.", "The density takes Pu's mass number as 244.", "A label such as Tl1 counts that element's sites, in the structure's order.", "Our list of phases has no other structure of this formula, so none was compared.", "A partly filled 5f shell has several states in r²SCAN, and a calculation can end in one that is up to 0.1 eV per atom above the lowest, with another gap and another ranking of the magnetic orders.", "The moments on plutonium are the spins alone, without the orbital moment, which opposes the spin and is usually as large or larger. The real moments on plutonium, and their order, may be quite different, or they may vanish. With five 5f electrons plutonium's real moment is about 1 μB at most, and with six it is zero, so a larger spin here doesn't mean a larger real moment.", "Plutonium has no stable isotope, so this crystal is radioactive.", "With spin–orbit coupling a gap in r²SCAN+rVV10 is usually too narrow, so it needn't be nearer the real one than the gap without.", "r²SCAN+rVV10 can choose the wrong magnetic order, or give one to a crystal that really has none."], "caution": "Some of these results are doubtful; see the notes after them.", "structure": {"cell": {"a": 8.341, "c": 23.008}, "sites": [["Tl", "3a", 0, 0, 0], ["Tl", "9e", 0.5, 0, 0], ["Y", "9d", 0.5, 0, 0.5], ["Pu", "3b", 0, 0, 0.5], ["Se", "6c", 0, 0, 0.2354], ["Se", "18h", 0.1643, 0.8357, 0.0976]], "relaxed_in": "r²SCAN+rVV10", "before_relaxation": {"source": "a calculated one from the Alexandria database", "space_group": "R-3m", "cell": {"a": 8.414, "c": 23.243}, "sites": [["Tl", "3a", 0, 0, 0], ["Tl", "9e", 0.5, 0, 0], ["Y", "9d", 0.5, 0, 0.5], ["Pu", "3b", 0, 0, 0.5], ["Se", "6c", 0, 0, 0.2349], ["Se", "18h", 0.1652, 0.8348, 0.0984]]}}, "values": {"formation_energy_eV_per_atom": -1.554, "energy_above_hull_meV_per_atom": 0, "cohesive_energy_eV_per_atom": 4.54, "band_gap_eV": 0.93, "density_g_per_cm3": 7.04, "volume_Å3_per_atom": 28.88, "magnetic_order": "antiferromagnetic", "kind_of_order_is_decided_in_this_method": true, "net_moment_μB_per_formula_unit": 0.0, "formation_energy_with_spin_orbit_eV_per_atom": -1.512, "band_gap_with_spin_orbit_eV": 0.81, "dimensions_of_bonding": 3, "is_polar": false, "nearest_neighbours_Å": {"Y–Se": 2.87, "Pu–Se": 2.91, "Tl–Se": 3.27}, "neighbours": {"Tl1": "6 Se at 3.27 Å [TlSe₆ octahedron, angles 78 to 102°]", "Tl2": "6 Se at 3.30 Å [TlSe₆ octahedron, angles 78 to 102°]", "Y": "6 Se (4 at 2.87 and 2 at 2.88 Å) [YSe₆ octahedron]", "Pu": "6 Se at 2.91 Å [PuSe₆ octahedron, angles 87 to 93°]", "Se1": "3 Y at 2.88 Å and 3 Tl at 3.30 Å", "Se2": "2 Y at 2.87 Å, 1 Pu at 2.91 Å and 3 Tl (1 at 3.27 and 2 at 3.30 Å)"}, "lowest_mixture_of_other_formulas": [{"formula": "TlYSe2", "space_group": "R-3m", "share_of_atoms": 0.75, "formation_energy_eV_per_atom": -1.608, "structure_is_from": "the Materials Project"}, {"formula": "TlPuSe2", "space_group": "R-3m", "share_of_atoms": 0.25, "formation_energy_eV_per_atom": -1.394, "structure_is_from": "Alexandria"}], "energy_above_that_mixture_meV_per_atom": 0}, "notes_on_the_results": {"notes": ["Through its 6 Se, Tl1 shares edges with 6 Tl and 6 Y, and corners with 6 Pu. Through its 6 Se, Tl2 shares edges with 6 Tl, 4 Y and 2 Pu, and corners with 6 Y. Through its 6 Se, Y shares edges with 6 Tl, 4 Y and 2 Pu, and corners with 6 Tl. Through its 6 Se, Pu shares edges with 6 Tl and 6 Y, and corners with 6 Tl.", "The formation energy is relative to hcp Tl, hcp Y (ferromagnetic in r²SCAN+rVV10, unlike the real metal; the moments lower that metal by about 40 meV per Y atom), distorted δ-Pu (not its usual form, antiferromagnetic in r²SCAN+rVV10, unlike the real metal) and trigonal Se.", "Whether the band gap is direct is left open, since the calculated cell, of 32 atoms, is nearly 8 copies of a smaller one, whose bands it folds together. r²SCAN puts the filled 5f levels of plutonium too high and the empty ones too low, so the real gap may be much wider than r²SCAN's.", "Spin–orbit coupling changes the gap by at most a third, and on average narrows the direct gaps by under a third of the least one, so the bands are taken not to be inverted by it. Its band edges weren't searched for again with spin–orbit coupling, so its gap with that may be too wide."]}, "run_times": {"relaxation_and_ground_state": ["The learned potential PET-OMat, first guess at the structure, which DFT may not use (16 atoms): 4 s on 4 vCPUs (AMD EPYC).", "r²SCAN+rVV10 single point (16 atoms, 25 k-points, spin-polarised): 3.4 min on 4 vCPUs (Intel Xeon).", "r²SCAN+rVV10 single point, 10 runs (spin-polarised): from 15 s (16 atoms, 50 k-points, light settings) to 6.4 min (32 atoms, 64 k-points, light settings) on 16 vCPUs, summing to 21 min.", "r²SCAN+rVV10 relaxation, 7 runs (spin-polarised): from 2.6 min (16 atoms, 48 k-points, 8 steps) to 10 min (32 atoms, 24 k-points, 5 steps) on 16 vCPUs, summing to 44 min.", "r²SCAN+rVV10 single point with band energies, 3 runs (32 atoms, spin-polarised): from 3.0 min (15 k-points, bands at 10 k-points) to 6.5 min (50 k-points, bands at 41 k-points) on 16 vCPUs (Intel Xeon), summing to 16 min.", "r²SCAN+rVV10+SOC single point with band energies (32 atoms, 15 k-points, bands at 10 k-points): 40 min on 16 vCPUs (Intel Xeon).", "Together these used 32 vCPU-hours."]}}